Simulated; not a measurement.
{"film": "amorphous In–Ga–Zn oxide (In:Ga:Zn = 5:1:6)", "defect": "an oxygen vacancy", "method": "Plane-wave PAW DFT in VASP 6.6.1, with the potentials In_d, Ga_d_GW, Zn, O and H, at 450 eV, in a periodic amorphous cell of about 72 metal atoms, made self-consistent at the one k-point (¼, ¼, ¼). Each run begins with a rough one in PBEsol, which in a charged cell gives a BRMIX warning, as it starts from neutral atoms. Every run is a single point at a structure that r²SCAN relaxed in our DFT code, in a cell that a learned potential had quenched. A defect's structure is a minimum from a search about one site. It needn't be the lowest there, nor its charge the stable one. The cell has one defect for about 100 O, and a uniform background cancels any charge. Its O are matched to the perfect film's by the least movement, which also names any vacant site, and a distance from the defect is from the nearest of that site and its H. The O K edge is the absorption of X-rays by one O's 1s electron, in the dipole approximation, as the mean of three polarisations. The cell is made self-consistent, without spin, with a whole 1s electron or half of one taken from that O and from the cell, in the meta-GGA r²SCAN or LAK. With that density held, the empty levels are found at four special k-points. A line's energy is its level, plus the cost in total energy of the whole hole in the same functional, plus one constant for each method, which puts crystalline ZnO's highest peak at 537.6 eV, the median of seven published spectra, which span 1.1 eV. Lines are Gaussians, 1 eV wide at half height, and there are no vibrations or excitations of a second electron. Everything is for 528 to 548 eV. The edge is where the cross-section first reaches 0.25 Mb, the mean energy is weighted by it, and a peak is a maximum that stands out by 3% of the highest. An initial-state shift is the depth of r²SCAN's 1s level with no hole, less the mean in the perfect cell. For that, the levels of the half of the atoms that lie furthest from the defect are aligned with the perfect cell's. The O is the hydroxyl's, or at a vacancy the one within 4 Å whose level the vacancy changes most, up or down. It's compared with the O at the same site of the perfect film. A film's spectrum would be the mean over all its O. In, Ga and Zn count as bonded to O within 2.65, 2.35 and 2.5 Å, and to H within 2.45, 2.2 and 2.25, and H to O within 1.3.", "film's_making": "The film is modelled by 7 cubic, periodic and stoichiometric cells of 162 atoms, with no surface and no hydrogen of their own. A learned potential cooled each from a melt, at 10 K/ps from 1,900 to 700 K, at no pressure. 1 more of this film's cells was dropped for beginning to crystallise. r²SCAN relaxed the cells to zero pressure, though a cube keeps a shear stress of about 1 GPa, and aged them: it put a vacancy (neutral, and +2) or a proton at each O, or a hydride beside each metal atom, relaxed, undid that and relaxed again, and kept any form that was over 0.04 eV lower with no O–O or metal–metal bond. A wider search can still find lower ones. A sputtered or ALD film isn't made so, and its structure may differ.", "known_errors": "At three sites in r²SCAN with a whole hole, a 3×3×3 mesh in place of the four k-points changed the cross-section by 1% on average, and moved the edge and peaks by at most 0.1 eV, though a faint peak can come or go. No larger cell was tried, and no second code has repeated a spectrum.", "lab_check": "Six measured peaks of crystalline β-Ga₂O₃, In₂O₃ and Mg(OH)₂ were compared with our nearest ones. On the scale that we had fixed beforehand, from the highest peaks of ZnO and MgO, r²SCAN's with a whole hole were 1.0 eV off on average, or 30% of the peaks' spacing, which misses our bar of 15%. That matched different peaks of MgO, so after seeing the spectra we set the scale here on ZnO alone. On it the miss is 0.5 eV (15%) with a whole hole in either functional, which is no fresh test. Half a hole does as well on the oxides, but gives no separate first peak in the hydroxide. The heights weren't checked, and we found no measured spectrum of a film like these or of a defect.", "series": "O K edges: oxygen vacancies in amorphous In–Ga–Zn oxide (In:Ga:Zn = 5:1:6)", "cell": {"name": "cell 7, site 100", "atoms_with_no_defect": "In30 Ga6 Zn36 O90", "side_Å": 12.73, "film's_density_g/cm³": 6.14}, "charge": "0", "metals_about_the_vacant_site_in_the_perfect_film": "In3Zn", "atoms_within_4_Å_of_the_defect_or_described_below,_by_their_numbers_in_this_cell,_xyz_in_Å": "the vacant site: 0.00 0.00 0.00; Zn 48: 0.82 -0.21 -1.33; In 14: -0.19 -2.03 0.40; In 0: 0.44 0.83 2.15; O 123: -0.54 1.35 -1.97; O 125: -1.44 1.53 1.55; In 20: -0.98 2.59 -0.38; In 28: -1.84 -0.35 -2.20; O 73: 2.40 0.86 1.54; O 160: -2.04 -2.00 -0.86; O 116: 2.26 1.04 -1.82; O 111: 1.84 -2.20 1.34; O 96: 0.18 -1.10 -3.01; Zn 38: 2.61 1.90 -0.14; O 98: 1.02 3.10 0.10; O 74: -3.37 0.59 -0.98; O 146: -0.96 -2.74 2.20; Zn 39: -3.32 1.26 0.89; O 104: 0.49 -0.46 3.70; Zn 36: 2.52 -2.88 -0.51; O 81: 3.66 -1.26 -0.58; In 23: 3.52 -0.99 1.59", "about_this_form": ["In r²SCAN this form's highest filled level lies 0.3 to 0.7 eV under the conduction edge. "], "O": "atom 125", "is": "the most changed O within 4 Å", "neighbours_(and_how_many_O_each_metal_has)": "Zn at 2.01 Å (4 O), In at 2.09 Å (4 O), In at 2.24 Å (5 O), In at 2.28 Å (6 O)", "from_the_defect_Å": 2.61, "in_the_perfect_film": "Zn at 1.96 Å (4 O), In at 2.13 Å (5 O), In at 2.17 Å (6 O), In at 2.22 Å (5 O)", "moved_from_there_Å": 0.22, "initial-state_shift_in_r²SCAN_eV": 0.65, "of_which_the_change_from_the_perfect_film_eV": 0.4, "absorption_in_the_perfect_film": {"cross-section_in_Mb_at_every_0.5_eV_from_528_eV": {"r²SCAN, whole hole": "0.00 0.00 0.00 0.00 0.00 0.02 0.07 0.16 0.35 0.63 0.95 1.23 1.20 0.87 0.63 0.61 0.63 0.59 0.57 0.61 0.59 0.56 0.54 0.53 0.55 0.57 0.56 0.50 0.40 0.39 0.42 0.41 0.37 0.35 0.38 0.37 0.36 0.37 0.38 0.38 0.37", "r²SCAN, half a hole": "0.00 0.00 0.00 0.00 0.02 0.05 0.12 0.24 0.38 0.58 0.93 1.24 1.21 0.98 0.82 0.81 0.78 0.71 0.73 0.75 0.73 0.69 0.65 0.66 0.70 0.71 0.67 0.55 0.49 0.50 0.49 0.43 0.42 0.44 0.44 0.42 0.43 0.44 0.44 0.43 0.41", "LAK, whole hole": "0.00 0.00 0.00 0.00 0.00 0.02 0.07 0.17 0.39 0.69 0.98 1.22 1.12 0.80 0.62 0.61 0.61 0.56 0.55 0.58 0.55 0.54 0.51 0.50 0.52 0.54 0.53 0.48 0.40 0.39 0.42 0.41 0.36 0.34 0.36 0.36 0.35 0.36 0.37 0.37 0.36"}, "peaks_in_eV_(and_Mb)": {"r²SCAN, whole hole": "533.7 (1.28), 537.5 (0.61), 540.5 (0.57), 543.1 (0.42)", "r²SCAN, half a hole": "533.7 (1.27), 537.4 (0.75), 540.4 (0.71)", "LAK, whole hole": "533.6 (1.24), 540.5 (0.54), 543.1 (0.43)"}, "edge_eV": {"r²SCAN, whole hole": 531.79, "r²SCAN, half a hole": 531.54, "LAK, whole hole": 531.72}, "mean_energy_eV": {"r²SCAN, whole hole": 538.46, "r²SCAN, half a hole": 538.57, "LAK, whole hole": 538.41}}, "absorption_with_the_defect": {"cross-section_in_Mb_at_every_0.5_eV_from_528_eV": {"r²SCAN, whole hole": "0.00 0.00 0.00 0.00 0.00 0.01 0.09 0.31 0.57 0.79 1.00 1.13 1.05 0.81 0.66 0.62 0.65 0.63 0.60 0.58 0.54 0.52 0.48 0.42 0.41 0.44 0.46 0.45 0.38 0.34 0.40 0.45 0.42 0.37 0.35 0.36 0.38 0.39 0.38 0.38 0.38", "r²SCAN, half a hole": "0.00 0.00 0.00 0.00 0.01 0.06 0.22 0.48 0.66 0.78 0.97 1.18 1.16 0.98 0.83 0.83 0.81 0.77 0.78 0.74 0.70 0.63 0.55 0.51 0.53 0.55 0.56 0.48 0.41 0.46 0.51 0.49 0.44 0.41 0.41 0.44 0.45 0.44 0.43 0.42 0.40", "LAK, whole hole": "0.00 0.00 0.00 0.00 0.00 0.02 0.11 0.34 0.61 0.83 1.02 1.11 0.96 0.73 0.63 0.61 0.64 0.60 0.57 0.54 0.51 0.50 0.46 0.40 0.39 0.42 0.44 0.44 0.38 0.34 0.39 0.44 0.42 0.37 0.35 0.35 0.37 0.38 0.37 0.37 0.38"}, "peaks_in_eV_(and_Mb)": {"r²SCAN, whole hole": "533.6 (1.14), 536.1 (0.65), 541.2 (0.47), 543.5 (0.45)", "r²SCAN, half a hole": "533.7 (1.20), 540.8 (0.56), 543.1 (0.51), 546.0 (0.45)", "LAK, whole hole": "533.5 (1.11), 541.3 (0.45), 543.6 (0.44)"}, "edge_eV": {"r²SCAN, whole hole": 531.39, "r²SCAN, half a hole": 531.07, "LAK, whole hole": 531.34}, "mean_energy_eV": {"r²SCAN, whole hole": 538.28, "r²SCAN, half a hole": 538.24, "LAK, whole hole": 538.24}}, "change_from_the_perfect_film_eV": {"edge": {"r²SCAN, whole hole": -0.39, "r²SCAN, half a hole": -0.48, "LAK, whole hole": -0.39}, "mean energy": {"r²SCAN, whole hole": -0.18, "r²SCAN, half a hole": -0.33, "LAK, whole hole": -0.18}}, "run_times": ["r²SCAN ground state, with core levels and field gradients, in VASP, 2 runs (161 to 162 atoms): 511 to 623 s each on 16 vCPUs (Intel Xeon).", "r²SCAN single point with a core hole, and its absorption at that density, in VASP, 2 runs (161 to 162 atoms): 2,336 to 5,102 s each on 16 vCPUs (AMD EPYC).", "r²SCAN single point with half a core hole, and its absorption at that density, in VASP, 2 runs (161 to 162 atoms): 1,265 to 2,205 s each on 16 vCPUs (AMD EPYC, Intel Xeon).", "LAK single point with a core hole, and its absorption at that density, in VASP, 2 runs (161 to 162 atoms): 2,053 to 2,182 s each on 16 vCPUs (AMD EPYC).", "LAK ground state, with core levels and field gradients, in VASP, 2 runs (161 to 162 atoms): 744 to 946 s each on 16 vCPUs (AMD EPYC, Intel Xeon)."]}